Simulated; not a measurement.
{"material": "amorphous Ge₂₇Te₄₀Se₃₃", "family": "infrared chalcogenide glasses", "design": {"base": "Te", "second": "Ge", "second_percent": 27, "third": "Se", "third_percent": 33, "fourth": null, "fourth_percent": 0}, "nominal_atomic_percent": {"Ge": 27.0, "Se": 33.0, "Te": 40.0}, "method": "One cell of this glass, which learned potentials quenched from the melt and DFT then relaxed. One cell's values scatter about the glass's. The melts were cooled under a load, which was chosen to bring six trial glasses near their measured densities. So fast a quench leaves more disorder than a real glass has, and the composition may really crystallise or unmix. VASP then calculated the cells in r²SCAN+rVV10 at one k-point, without spin. A cell counts as relaxed if no force is over 0.15 eV/Å. A learned potential proposes how the ions follow a strain or a field, and directions in which it slides are pinned. That can leave one cell's modulus a fifth too high. The moduli are Voigt's averages, an upper bound. Neighbours are counted within 0.4 Å of the sum of their covalent radii but not across four-membered rings, and their means are over the atoms. The mean bond length averages each kind of bond's median. The formation energy is from the elements' crystals and molecules, whose runs had their own cutoff and k-meshes, with no correction. The electrons' responses are plain r²SCAN's. The spectrum is of independent electrons on a finer mesh, with the empty bands raised by HSE06's shift. Tauc's line is fitted where α is 100,000 to 400,000 per cm. The index is at 1550 nm, from that spectrum alone. The index leaves out the defects' absorption, below the Tauc gap or under 0.25 eV in r²SCAN. A nearly gapless cell's index can be a fifth from the others'.", "check_against_measurements": {"summary": "Against measurements on chalcogenide films and glasses, this method's mean error, and its root-mean-square error in a change, were: density 3% low and 4% (32 cases, and 1 with no value); Young's modulus 14% low and 20% (32 cases); index 7% high and 11% (18 cases); dielectric constant κ 4% high and 24% (8 cases, and 2 with no value); Tauc gap 22% low and 29% (27 cases). Over amorphous materials of all sorts, they were 1% high and 2% for 50 bond lengths, and 1% high and 13% for 53 coordination numbers. Between like materials the Tauc gap did no better than predicting no change. There were too few cases to judge dielectric constant κ. No formation energy or thermal conductivity was compared.", "properties": {"density": {"bar": "met", "least_change_taken_as_resolved": "10%"}, "Young's modulus": {"bar": "missed, with an error in a change of 20%, against a bar of 13% and 44% for predicting no change", "least_change_taken_as_resolved": "22%"}, "refractive index": {"bar": "missed, with an error in a change of 11%, against a bar of 3.5% and 22% for predicting no change", "least_change_taken_as_resolved": "13%"}, "mean bond length": {"bar": "missed, with an error in a change of 2.7% among films, against a bar of 2% and 22% for predicting no change", "least_change_taken_as_resolved": "4%"}, "mean coordination number": {"bar": "missed, with an error in a change of 13% (15% among films), against a bar of 10% and 69% for predicting no change", "least_change_taken_as_resolved": "17%"}}, "failed": {"Tauc gap, between like materials": "an error in a change of 29%, against a bar of 9% and 24% for predicting no change"}}, "atoms_in_the_cell": {"Ge": 27, "Se": 33, "Te": 40}, "density_g_per_cm3": 4.908, "youngs_modulus_gpa": 18.512, "mean_coordination": 2.56, "mean_bond_length_angstrom": 2.537, "formation_energy_ev_per_atom": -0.062, "bulk_modulus_gpa": 13.969, "shear_modulus_gpa": 7.236, "failures": [], "structure_from_the_learned_potential": {"cubic_cell_side_angstrom": 14.81, "positions_angstrom": {"Ge": [[6.241, 11.111, 13.362], [11.118, 3.295, 8.737], [10.87, 3.05, 13.742], [0.98, 6.098, 5.636], [6.606, 10.107, 7.771], [7.162, 7.633, 13.178], [3.853, 3.632, 4.36], [13.102, 4.471, 11.253], [0.889, 6.452, 13.463], [2.793, 0.935, 2.184], [7.257, 6.977, 6.325], [8.398, 0.664, 7.047], [9.908, 4.513, 5.562], [4.283, 5.336, 13.069], [10.214, 9.651, 13.565], [6.22, 5.75, 10.061], [1.514, 9.621, 5.852], [1.462, 3.552, 7.444], [9.8, 13.278, 4.82], [6.984, 14.197, 8.797], [2.467, 8.601, 3.764], [9.004, 0.99, 11.298], [14.003, 8.947, 12.836], [13.87, 11.52, 7.479], [3.051, 2.681, 10.555], [5.112, 8.935, 9.449], [4.166, 1.333, 7.448]], "Se": [[13.969, 7.503, 14.725], [6.579, 5.382, 13.724], [5.625, 9.02, 14.306], [1.854, 2.626, 3.623], [3.135, 4.978, 6.293], [2.841, 6.16, 14.801], [7.549, 13.48, 5.461], [7.539, 11.884, 9.175], [4.931, 2.842, 9.096], [11.014, 4.927, 12.296], [12.952, 2.484, 9.936], [1.49, 4.297, 9.672], [8.756, 2.049, 13.409], [1.004, 6.743, 3.388], [14.366, 4.3, 6.23], [8.947, 2.542, 9.481], [8.489, 5.032, 7.408], [5.331, 6.827, 8.003], [12.737, 1.576, 13.487], [0.642, 7.829, 7.176], [9.253, 7.652, 14.367], [4.019, 6.506, 11.097], [14.597, 11.12, 5.232], [1.09, 8.081, 11.697], [8.556, 8.868, 7.201], [4.726, 13.929, 7.973], [1.794, 1.232, 7.209], [6.83, 0.063, 11.132], [10.772, 14.246, 11.16], [5.35, 2.108, 5.51], [3.921, 2.983, 12.759], [8.383, 3.329, 4.132], [13.42, 6.274, 9.756]], "Te": [[11.18, 10.794, 10.047], [8.109, 7.813, 3.138], [10.396, 13.464, 7.406], [10.957, 3.658, 1.427], [8.232, 4.269, 1.79], [4.912, 7.776, 4.342], [11.937, 10.615, 0.503], [5.031, 1.859, 1.283], [6.473, 0.246, 3.157], [13.752, 11.459, 13.394], [12.518, 14.01, 2.086], [2.737, 13.554, 3.631], [5.405, 12.631, 0.486], [10.508, 10.939, 3.935], [3.238, 14.519, 13.184], [7.888, 13.725, 1.182], [13.089, 14.068, 7.509], [10.332, 0.49, 3.195], [10.803, 7.407, 2.659], [11.47, 14.214, 13.733], [0.188, 4.001, 12.942], [11.875, 9.842, 7.595], [11.624, 8.506, 11.553], [11.003, 5.929, 8.676], [2.597, 9.823, 1.487], [0.913, 0.811, 0.377], [8.176, 10.53, 2.505], [4.926, 11.677, 11.159], [13.922, 1.564, 2.416], [11.452, 6.606, 5.219], [5.314, 10.684, 5.515], [1.864, 0.39, 10.812], [1.224, 12.162, 1.809], [0.759, 11.205, 9.363], [3.087, 10.919, 7.44], [8.736, 11.666, 12.852], [5.028, 5.308, 2.798], [2.684, 11.816, 12.847], [11.337, 2.459, 6.303], [7.641, 8.138, 10.672]]}}, "structure_relaxed_by_dft": {"cubic_cell_side_angstrom": 14.845, "positions_angstrom": {"Ge": [[6.306, 11.166, 13.398], [11.137, 3.29, 8.742], [10.933, 3.041, 13.765], [0.983, 6.079, 5.705], [6.587, 10.05, 7.771], [7.179, 7.673, 13.187], [3.801, 3.541, 4.367], [13.088, 4.54, 11.256], [0.922, 6.595, 13.434], [2.697, 0.903, 2.184], [7.258, 6.906, 6.289], [8.429, 0.637, 7.056], [9.9, 4.517, 5.534], [4.284, 5.376, 13.064], [10.273, 9.654, 13.631], [6.229, 5.738, 10.063], [1.547, 9.617, 5.904], [1.484, 3.509, 7.494], [9.836, 13.32, 4.832], [7.072, 14.185, 8.835], [2.466, 8.581, 3.808], [9.11, 0.962, 11.335], [14.091, 9.112, 12.769], [13.912, 11.518, 7.624], [3.072, 2.662, 10.639], [5.087, 8.89, 9.465], [4.224, 1.338, 7.527]], "Se": [[14.087, 7.717, 14.71], [6.584, 5.413, 13.726], [5.641, 9.069, 14.309], [1.731, 2.535, 3.681], [3.129, 4.938, 6.31], [2.853, 6.222, 14.792], [7.573, 13.508, 5.48], [7.534, 11.835, 9.193], [4.963, 2.86, 9.179], [10.991, 4.933, 12.321], [12.978, 2.516, 9.961], [1.474, 4.237, 9.734], [8.828, 2.0, 13.459], [0.929, 6.748, 3.461], [14.398, 4.28, 6.318], [8.982, 2.516, 9.523], [8.478, 4.954, 7.413], [5.347, 6.81, 7.998], [12.825, 1.598, 13.463], [0.785, 7.799, 7.287], [9.265, 7.66, 14.403], [4.027, 6.508, 11.066], [14.605, 11.089, 5.353], [1.119, 8.182, 11.626], [8.537, 8.812, 7.172], [4.803, 13.966, 8.024], [1.85, 1.181, 7.293], [6.959, 14.807, 11.195], [10.895, 14.264, 11.19], [5.398, 2.158, 5.603], [3.882, 3.014, 12.847], [8.367, 3.377, 4.075], [13.415, 6.291, 9.708]], "Te": [[10.951, 10.61, 9.98], [8.134, 7.956, 3.068], [10.427, 13.465, 7.418], [11.021, 3.663, 1.419], [8.291, 4.364, 1.744], [4.882, 7.636, 4.336], [12.054, 10.686, 0.452], [4.958, 1.883, 1.334], [6.436, 0.307, 3.172], [13.625, 11.639, 13.213], [12.617, 14.256, 2.126], [2.669, 13.557, 3.647], [5.487, 12.62, 0.569], [10.545, 11.034, 3.857], [3.315, 14.529, 13.314], [7.934, 13.865, 1.201], [13.118, 14.058, 7.576], [10.356, 0.544, 3.259], [10.815, 7.45, 2.63], [11.573, 14.275, 13.762], [0.145, 4.142, 12.978], [11.948, 9.839, 7.579], [11.677, 8.49, 11.627], [10.962, 5.921, 8.668], [2.656, 9.885, 1.559], [0.928, 0.814, 0.277], [8.175, 10.698, 2.462], [4.941, 11.683, 11.204], [13.936, 1.847, 2.263], [11.381, 6.675, 5.219], [5.307, 10.715, 5.564], [1.967, 0.325, 10.89], [1.103, 12.098, 1.935], [0.721, 11.262, 9.522], [3.1, 11.011, 7.442], [8.818, 11.676, 12.82], [5.009, 5.215, 2.793], [2.749, 11.828, 12.921], [11.333, 2.446, 6.285], [7.635, 8.149, 10.67]]}}, "run_times": ["melt and quench on a learned NEP in LAMMPS, and an anneal on PET-MAD-S 1.6, 6 runs (100 atoms): 973 to 1,367 s each on 4 vCPUs (AMD EPYC).", "r²SCAN+rVV10 relaxation in VASP, 6 runs (100 atoms): 712 to 3,127 s each on 16 vCPUs (AMD EPYC, Intel Xeon).", "r²SCAN response to a field in VASP, 3 runs (100 atoms): 3,538 to 6,524 s each on 16 vCPUs (AMD EPYC).", "r²SCAN+rVV10 force constants in VASP, 2 runs (100 atoms): 991 to 999 s each on 16 vCPUs (AMD EPYC).", "r²SCAN+rVV10 elastic constants in VASP, 6 runs (100 atoms): 867 to 2,982 s each on 16 vCPUs (AMD EPYC, Intel Xeon).", "HSE06 levels in VASP, 4 runs (100 atoms): 248 to 416 s each on 16 vCPUs (AMD EPYC).", "r²SCAN optical spectrum in VASP, 4 runs (100 atoms): 428 to 1,024 s each on 16 vCPUs (AMD EPYC, Intel Xeon).", "r²SCAN response to a field in VASP, with no result: 9,222 s on 16 vCPUs (AMD EPYC)."]}